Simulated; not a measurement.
{"title": "A matched pair for the selective deposition of Ru: RuO₄, with IMe as the inhibitor, on TiN(100) and on SiO₂", "precursor": "RuO₄ [ruthenium tetroxide]", "inhibitor": "IMe [1,3-dimethylimidazol-2-ylidene]", "co-reactant": "H₂ [hydrogen]", "series": ["Selective deposition: each precursor, after IMe [1,3-dimethylimidazol-2-ylidene], on two surfaces. The first is bare TiN(100), and the second is amorphous SiO₂ with 4.1 OH per nm²", "Selective deposition: RuO₄ [ruthenium tetroxide], after each inhibitor, on two surfaces. The first is bare TiN(100), and the second is amorphous SiO₂ with 4.1 OH per nm²"], "method": "Plane-wave PAW DFT, on periodic slabs. Learned potentials quenched any glass and proposed the poses and paths, and r²SCAN+rVV10 refined the lowest, so it gives the structures, bond lengths and charges. The other functionals' energies are single points on those structures, with hybrids only where the slab has a gap. A lower pose or path may exist, and only a few sorts of first reaction were searched. On a layer those were up to three sorts at what is left of the surface, and one attack on the inhibitor.", "known_errors": "Such calculations failed our test of whether they predict a measured selectivity. A kinetic rule, which we fixed beforehand, turned their energies into a call of growth on one surface, on the other, or with no selectivity. It was right for 22 of 50 published cases (44%), where always saying “no selectivity” is right for 25. Of the 25 selective cases it got 6 and had 3 backwards, and it called 9 of the other 25 selective. Where all the functionals agreed it was right for 19 of 38. On 24 further cases it got 11, as does that same guess. This tests the slabs, the energies and that rule together, and says nothing of any one energy's accuracy. The simpler comparisons of rates that are given here weren't tested themselves, and neither they nor the methods' agreement should be read as a forecast of whether or where a film grows. Each surface is one small, ideal patch, which is taken to stay as it is. A rate is that of the most reactive site that was found, however scarce, so a face with few such sites can seem as reactive as one with many. Steps, grain boundaries, dirt, later reactions, the precursor's decomposition in the gas and the growth of nuclei are left out, so a ratio of first steps' rates isn't a film's selectivity. This method's transition states missed our check against measurements: r²SCAN+rVV10 put 18 of 19, mostly of small molecules on silicon and metals, lower against the gas than experiments do, and was off by 0.38 eV on average (76% of their mean size, or 3.7 decades in a rate at 250 °C), and rev-vdW-DF2 by 0.30 eV (59%). A second check judged r²SCAN+rVV10's mean errors by pass marks that we fixed beforehand. Its measurements are mostly of small molecules, and its desorptions mostly of weakly bound ones, near 200 K. The 55 free-energy barriers to desorption from metals were 22% off, mostly too high, which passes, but is no better than guessing one value for all (rev-vdW-DF2 was 30% off, mostly too low, and misses). Without Au and Ag r²SCAN+rVV10's error is 32%, which would miss. The 31 on bare oxides and graphite were 18% off, which passes (rev-vdW-DF2 was 29% off, and misses). The 20 prefactors of desorption were 1.5 decades off, mostly too high, which only just passes, but is no better than guessing one value for all. The 16 free-energy barriers to a first reaction on metals were 26% off, mostly too low, which misses (rev-vdW-DF2 was 26% off, mostly too low, and misses). The 14 free-energy barriers to a layer's decomposition on metals were 51% off, mostly too high, which misses, and is no better than guessing one value for all (rev-vdW-DF2 was 50% off, and misses). The worst was four times too high, in a perfect layer that left its fragments no free site, and 3 more layers gave no value. The 10 chances that a precursor reacts at a collision were 4.2 decades off, too high in 8, which misses, and is no better than guessing one value for all (rev-vdW-DF2 was 4.0 decades off, too high in 8, and misses). About half of those references are our estimates from the dose that saturates a face, whereas the calculation is for its best site. The 12 chances that H₂ or CH₄ reacts at a collision with a metal were 1.6 decades off, too high in 12, which passes (rev-vdW-DF2 was 1.0 decades off, too high in 10, and passes). The 43 full layers' densities were 27% off, which misses. On metals the outcome was right for 42 of 43 molecules that react on heating, and 18 of 27 that leave whole, which misses. Another 5 of its slowest cases hadn't ended. No rate was checked for a precursor of Mo, Ru or Hf, on a native oxide, or for any precursor on a layer. The SiO₂ slab isn't in its lowest form. The values here count from the slab as it was prepared, unless they say otherwise.", "definitions": "Energies are electronic ones, in eV, with no zero-point term. A binding energy, a top and a reaction energy count from the surface and the molecule apart, and are negative where they lie lower. A reaction's top is its highest saddle, or what stands in for one, and its products may lie higher still. Its barrier is that top above the whole molecule's bound state, as it's given. No barrier was searched between that state and the gas or a path's start, so the desorption barrier is taken as the binding's size. A reaction's values are those of the site where its path was followed, and its product may lie lower at another. A table of the fastest reaction's rates takes each method's own fastest at each temperature. But on a layer each reaction's way in from the gas was followed too, and gives the top where it's the harder step. A layer's loss counts from the intact layer, with any co-reactant apart. It's that of one of the better-held molecules, so a weaker one may go sooner, and the last ones later. A method that has no value for it is given r²SCAN+rVV10's in the fates. Those and the uptakes are a freshly dosed layer's, before any co-reactant. A star marks what is bound to the surface, and ·H a molecule or ligand that has taken up a hydrogen.", "rates": {"about": "Rates are by transition-state theory, from each named method's energies on r²SCAN+rVV10's structures, with a value for each temperature. The spread is the range of the methods' logarithms. rev-vdW-DF2 and optB88-vdW are close kin, so their agreement shows little. Gases are ideal, with their translation, rigid rotation, symmetry number and spin. Calculated vibrations are r²SCAN+rVV10's harmonic ones, of the whole molecule and of the surface's light atoms that it engages. A small imaginary one counts as real, and any under 50 cm⁻¹ is raised to that. Vibrations from the clean face are r²SCAN+rVV10's harmonic ones for the same sort of state without the inhibitor, so they leave out any entropy that crowding takes. Estimated vibrations come from a rule of ours, which turns a gas's rigid motions into soft vibrations and is fitted to calculated ones, so their prefactors are only typical ones. On 919 calculated states, most of them outside that fit, it misses the free energy's thermal part by 12% on average (about 13-fold in a rate at 280 °C), and by far more with bulky ligands, so it's shifted to match a like calculated state where there is one. Every site is taken to cover 0.2 nm², to match the calculated one, to ignore its neighbours and to trap each molecule that strikes it while it's empty. Desorption follows from that by detailed balance. “At once” marks a constant over kT/h, about 10¹³ s⁻¹, where this theory fails and no spread is given. A reaction's rate is how fast an unreacted site is converted for good, if that were its only reaction. A product can fall back until its by-product leaves, or until a further step uses it up, which is assumed to take a second. Only the time that a site spends unreacted is counted, so a rate can exceed that step's. A layer's group that leaves as a molecule counts as lost only once it's in the gas. An H atom that splits off an arriving molecule on a metal is assumed not to return. The rate includes the wait for a molecule, so it can't exceed the collisions, and methods that all reach that limit may still differ on the barrier. Tunnelling, other conformers and a weakly bound molecule's free gliding are left out, so the spread isn't the whole error. These are single steps on an ideal face, and not rates of growth.", "celsius": [150, 250, 350], "pressures_Pa": {"precursor": 10, "inhibitor": 100, "co-reactant": 100}}, "surfaces": {"TiN(100)": {"is": "bare TiN(100)", "work_function_eV": {"r²SCAN+rVV10": 2.79}}, "SiO₂": {"is": "amorphous SiO₂ with 4.1 OH per nm²", "note": "This is one patch of 1.5 nm² of one glass, whose sites differ from each other and from other patches'. It has strained small rings, and hollows about 5 Å deep.", "slab's_band_edges_from_the_vacuum_eV": {"r²SCAN+rVV10": {"highest_filled": -8.15, "lowest_empty": -1.93}, "HSE06-D3(BJ)": {"highest_filled": -9.09, "lowest_empty": -1.75}}}}, "precursor_on_the_clean_surfaces": {"TiN(100)": {"cell": "1.16 nm², 104 atoms before the gas, 3×3 k-points and 540 eV", "doubts": ["Some of these results are doubtful; see the notes after them."], "whole_molecule": {"held_by": "4 bonds between its O and the face's Ti and 1 bond between its Ru and the face's N", "shortest_distances_Å": {"its O to the face's Ti": 1.73, "its Ru to the face's N": 1.98}, "its_most_stretched_bond": "Ru–O, by 22%", "bader_charge_of_the_bound_molecule_e": -2.63, "binding_energy_eV": {"r²SCAN+rVV10": -8.75, "rev-vdW-DF2": -7.29, "optB88-vdW": -7.72, "spread": "1.46 eV (17%)"}, "vibrations": "calculated", "desorption": {"log10_prefactor_per_second_at_250_C": 17.5, "log10_rate_constant_per_second": {"r²SCAN+rVV10": [-85.8, -66.1, -52.7], "rev-vdW-DF2": [-68.4, -51.9, -40.8], "optB88-vdW": [-73.5, -56.1, -44.3], "spread": [17.4, 14.2, 11.9]}}}, "fastest_reaction_by_r²SCAN+rVV10_at_250_C": {"equation": "RuO₄ → RuO₂* + O* + O*, in which further bonds part too", "doubts": ["Some of these results are doubtful; see the notes after them."], "sort": "scission of its Ru–O bond", "lengths_at_its_top_Å": {"Ru–O, parting": 2.93}, "bader_charge_of_the_gas's_atoms_at_its_end_e": -3.13, "reaction_energy_eV": {"r²SCAN+rVV10": -7.85, "rev-vdW-DF2": -6.43, "optB88-vdW": -6.95, "spread": "1.42 eV (18%)"}, "vibrations": "calculated", "log10_prefactor_per_second_at_250_C": 12.9, "notes_on_the_results": {"doubts": ["By r²SCAN+rVV10 at 250 °C its product mostly falls back, so its rate rests on the assumed further step, and would be higher if that is quicker.", "One of its bonds parts where no saddle was located, so its saddle is that of another stage.", "Bonds other than its own changed too, and the energies include that."]}}, "notes_on_the_results": {"doubts": ["The bound molecule has a bond far longer than in the gas (Ru–O, by 22%), so it's only loosely called whole."]}}, "SiO₂": {"cell": "1.45 nm², 101 atoms before the gas, 1×1 k-points and 540 eV", "whole_molecule": {"held_by": "no bond or hydrogen bond, going by distances", "shortest_distances_Å": {"its Ru to the face's O": 3.24}, "bader_charge_of_the_bound_molecule_e": -0.02, "binding_energy_eV": {"r²SCAN+rVV10": -0.64, "rev-vdW-DF2": -0.49, "optB88-vdW": -0.7, "HSE06-D3(BJ)": -0.7, "ωB97M-V": -0.62, "spread": "0.21 eV (33%)"}, "vibrations": "calculated", "desorption": {"log10_prefactor_per_second_at_250_C": 15.2, "log10_rate_constant_per_second": {"r²SCAN+rVV10": [8.9, 10.1, 10.9], "rev-vdW-DF2": [10.6, 11.5, 12.1], "optB88-vdW": [8.2, 9.5, 10.4], "HSE06-D3(BJ)": [8.2, 9.6, 10.5], "ωB97M-V": [9.1, 10.3, 11.1], "spread": [2.4, 2.0, 1.7]}}}, "fastest_reaction_by_r²SCAN+rVV10_at_250_C": {"equation": "O–H* + RuO₄ → O–RuO₃(OH)*", "doubts": ["Some of these results are doubtful; see the notes after them."], "sort": "addition of the face's O–H to its oxo ligand", "lengths_at_its_top_Å": {"O–H, parting": 1.39, "H–O, forming": 1.07, "Ru–O, forming": 2.22}, "bader_charge_of_the_gas's_atoms_at_its_end_e": -0.1, "reaction_energy_eV": {"r²SCAN+rVV10": 0.51, "rev-vdW-DF2": 0.62, "optB88-vdW": 0.41, "HSE06-D3(BJ)": 0.64, "ωB97M-V": 0.67, "spread": "0.26 eV (51%)"}, "vibrations": "calculated", "log10_prefactor_per_second_at_250_C": 11.0, "notes_on_the_results": {"doubts": ["By r²SCAN+rVV10 at 250 °C its product mostly falls back, so its rate rests on the assumed further step, and would be higher if that is quicker."]}}}}, "inhibitor_on_the_clean_surfaces": {"TiN(100)": {"cell": "1.16 nm², 104 atoms before the gas, 3×3 k-points and 510 eV", "whole_molecule": {"held_by": "1 bond between its C and the face's Ti", "shortest_distances_Å": {"its C to the face's Ti": 2.3}, "bader_charge_of_the_bound_molecule_e": -0.02, "binding_energy_eV": {"r²SCAN+rVV10": -1.58, "rev-vdW-DF2": -1.41, "optB88-vdW": -1.52, "spread": "0.17 eV (11%)"}, "vibrations": "calculated", "desorption": {"log10_prefactor_per_second_at_250_C": 17.7, "log10_rate_constant_per_second": {"r²SCAN+rVV10": [0.2, 3.6, 5.8], "rev-vdW-DF2": [2.3, 5.3, 7.2], "optB88-vdW": [0.9, 4.1, 6.3], "spread": [2.1, 1.7, 1.4]}}}, "fastest_reaction_by_r²SCAN+rVV10_at_250_C": {"equation": "IMe → C₅H₇N₂* + H*, by C–H scission, on the face's metal atoms", "sort": "scission of one of its C–H bonds on the face's metal atoms", "lengths_at_its_top_Å": {"C–H, parting": 1.63}, "bader_charge_of_the_gas's_atoms_at_its_end_e": -1.05, "reaction_energy_eV": {"r²SCAN+rVV10": -1.42, "rev-vdW-DF2": -1.03, "optB88-vdW": -1.26, "spread": "0.39 eV (27%)"}, "vibrations": "calculated", "log10_prefactor_per_second_at_250_C": 12.6}, "other_reactions": [{"equation": "IMe → C₅H₈N₂*, with new covalent bonds", "r²SCAN+rVV10": {"reaction_energy_eV": -1.38}, "notes_on_the_results": {"doubts": ["At 250 °C its product mostly falls back."]}}, {"equation": "IMe → C₅H₇N₂* + H*, by C–H scission, with the H going to the face's N", "r²SCAN+rVV10": {"reaction_energy_eV": -0.83}, "notes_on_the_results": {"doubts": ["At 250 °C its product mostly falls back."]}}]}, "SiO₂": {"cell": "1.45 nm², 101 atoms before the gas, 1×1 k-points and 540 eV", "whole_molecule": "No adsorbed state in which it stays whole is given.", "fastest_reaction_by_r²SCAN+rVV10_at_250_C": {"equation": "O–H* + IMe → O* and (IMe·H)*", "doubts": ["Some of these results are doubtful; see the notes after them."], "sort": "protonation of its carbene by the face's O–H", "bader_charge_of_the_gas's_atoms_at_its_end_e": 0.66, "reaction_energy_eV": {"r²SCAN+rVV10": -2.14, "rev-vdW-DF2": -2.17, "optB88-vdW": -2.38, "HSE06-D3(BJ)": -2.19, "ωB97M-V": -2.01, "spread": "0.37 eV (17%)"}, "vibrations": "calculated", "notes_on_the_results": {"doubts": ["No barrier was found on the path to its product, so its rate is an upper limit."]}}, "notes_on_the_results": {"doubts": ["No bound state of the whole molecule was found, as the poses that DFT relaxed reacted."]}}}, "inhibitor_layers": {"TiN(100)": {"form": "a layer of C₅H₇N₂ from IMe, held by C–Ti bonds (IMe → C₅H₇N₂* + ½ H₂)", "molecules_in_the_cell": 6, "molecules_per_nm2": 3.4, "height_Å": 5.4, "bonds_to_the_face": {"C–Ti": {"for_each_molecule": 2.0, "mean_Å": 2.24}}, "share_of_the_face_hidden_from_above": 0.92, "widest_opening_from_above_Å": 2.7, "widest_opening_with_one_missing_Å": 3.2, "energy_of_adding_the_first_eV": {"r²SCAN+rVV10": -1.47, "rev-vdW-DF2": -1.22, "optB88-vdW": -1.38, "spread": "0.25 eV (17%)"}, "loss_by_H₂": {"equation": "C₅H₇N₂* + H₂ → IMe + H*", "doubts": ["Some of these results are doubtful; see the notes after them."], "note": "In r²SCAN+rVV10 its top is crossed far faster than this, and the rate is set by the escape of what leaves.", "reaction_energy_with_the_by_product_adsorbed_eV": {"r²SCAN+rVV10": 0.13, "rev-vdW-DF2": 0.18, "optB88-vdW": 0.18, "spread": "0.05 eV (38%)"}, "reaction_energy_with_the_by_product_in_the_gas_eV": {"r²SCAN+rVV10": 1.91, "rev-vdW-DF2": 1.74, "optB88-vdW": 1.98, "spread": "0.24 eV (13%)"}, "vibrations": "calculated", "log10_rate_per_molecule_per_second": {"r²SCAN+rVV10": [-13.3, -8.8, -5.8], "rev-vdW-DF2": [-11.1, -7.1, -4.5], "optB88-vdW": [-14.0, -9.4, -6.3], "spread": [2.9, 2.3, 1.8]}, "notes_on_the_results": {"doubts": ["A stretch of its way has no located saddle, and a higher one may lie there."]}}}, "SiO₂": {"form": "a layer of C₅H₉N₂ from IMe, in place of some of the face's H (IMe + H* → C₅H₉N₂*)", "doubts": ["Some of these results are doubtful; see the notes after them."], "molecules_in_the_cell": 1, "molecules_per_nm2": 0.7, "height_Å": 2.6, "share_of_the_face_hidden_from_above": 0.25, "widest_opening_from_above_Å": 9.8, "face's_protons_left_in_the_cell": {"O–H": 5}, "energy_of_adding_the_first_eV": {"r²SCAN+rVV10": -2.24, "rev-vdW-DF2": -2.24, "optB88-vdW": -2.5, "HSE06-D3(BJ)": -2.26, "ωB97M-V": -2.17, "spread": "0.33 eV (15%)"}, "notes_on_the_results": {"doubts": ["The layer that we call full hides 25% of the face, not counting the face's own groups, and has an opening 9.8 Å wide. One more molecule can be added, and only our criterion on its energy stops the layer there."]}}}, "precursor_on_a_full_layer": {"TiN(100)": {"note": "These take the layer as given, though r²SCAN+rVV10 doesn't show it to stay at 150 °C.", "cell": "1.78 nm², with 244 atoms in the slab and its layer, 2×2 k-points and a cutoff of 540 eV", "not_searched": ["No further reaction was searched, since in the learned potential the precursor reacts freely with the face itself."], "whole_molecule": "No adsorbed state in which it stays whole is given.", "notes_on_the_results": {"doubts": ["No sound bound state of the whole precursor was found."]}}, "SiO₂": {"note": "These take the layer as given, though r²SCAN+rVV10 doesn't show it to stay at 350 °C.", "cell": "1.45 nm², with 116 atoms in the slab and its layer, 1×1 k-points and a cutoff of 540 eV", "whole_molecule": {"held_by": "hydrogen bonding of its O to the face's H", "shortest_distances_Å": {"its O to the face's H": 1.84}, "height_of_its_Ru_above_the_undisturbed_layer's_highest_heavy_atom_Å": 0.8, "bader_charge_of_the_bound_molecule_e": -0.09, "binding_energy_eV": {"r²SCAN+rVV10": -0.69, "rev-vdW-DF2": -0.52, "optB88-vdW": -0.66, "HSE06-D3(BJ)": -0.62, "spread": "0.17 eV (25%)"}, "vibrations": "estimated", "desorption": {"log10_prefactor_per_second_at_250_C": 15.4, "log10_rate_constant_per_second": {"r²SCAN+rVV10": [8.5, 9.9, 10.7], "rev-vdW-DF2": [10.5, 11.4, 12.1], "optB88-vdW": [8.8, 10.1, 10.9], "HSE06-D3(BJ)": [9.3, 10.5, 11.3], "spread": [2.0, 1.5, 1.4]}}}, "fastest_reaction_by_r²SCAN+rVV10_at_250_C": {"equation": "[C₅H₈N₂]H* + RuO₄ → [C₅H₈N₂]ORuO₂(OH)*, where the inhibitor's group is in square brackets", "sort": "an attack at a C–H bond of the inhibitor's, whose carbon is bonded to C and N", "lengths_at_its_top_Å": {"C–H, parting": 1.16, "H–O, forming": 1.54, "C–O, forming": 1.7}, "reaction_energy_eV": {"r²SCAN+rVV10": -1.96, "rev-vdW-DF2": -1.45, "optB88-vdW": -1.58, "HSE06-D3(BJ)": -2.57, "spread": "1.12 eV (57%)"}, "vibrations": "calculated and estimated", "log10_prefactor_per_second_at_250_C": 11.6}, "other_reactions": [{"equation": "O–H* + RuO₄ → O–RuO₃(OH)*", "r²SCAN+rVV10": {"reaction_energy_eV": 0.43}, "notes_on_the_results": {"doubts": ["At 250 °C its product mostly falls back."]}}]}}, "precursor_on_a_layer_with_one_molecule_missing": {"TiN(100)": {"note": "These take the layer as given, though r²SCAN+rVV10 doesn't show it to stay at 150 °C.", "cell": "1.78 nm², with 230 atoms in the slab and its layer, 2×2 k-points and a cutoff of 540 eV", "not_searched": ["No further reaction was searched, since in the learned potential the precursor reacts freely with the face itself."], "whole_molecule": {"held_by": "bonding of its O to the face's Ti", "shortest_distances_Å": {"its O to the face's Ti": 1.78}, "height_of_its_Ru_above_the_undisturbed_layer's_highest_heavy_atom_Å": -1.8, "bader_charge_of_the_bound_molecule_e": -2.17, "binding_energy_eV": {"r²SCAN+rVV10": -7.4, "rev-vdW-DF2": -6.17, "optB88-vdW": -6.66, "spread": "1.23 eV (17%)"}, "vibrations": "estimated", "desorption": {"log10_prefactor_per_second_at_250_C": 17.8, "log10_rate_constant_per_second": {"r²SCAN+rVV10": [-70.1, -53.3, -41.9], "rev-vdW-DF2": [-55.5, -41.4, -31.9], "optB88-vdW": [-61.2, -46.1, -35.9], "spread": [14.6, 11.9, 10.0]}}}, "fastest_reaction_by_r²SCAN+rVV10_at_250_C": {"equation": "RuO₄ → RuO₃* + O*", "doubts": ["Some of these results are doubtful; see the notes after them."], "sort": "scission of its Ru–O bond", "reaction_energy_eV": {"r²SCAN+rVV10": -8.97, "rev-vdW-DF2": -7.46, "optB88-vdW": -7.96, "spread": "1.51 eV (17%)"}, "vibrations": "from the clean face and estimated", "notes_on_the_results": {"doubts": ["A constrained structure stands in for its transition state, so its rate is rough.", "No top was located before its product, and none is given. A constrained structure beyond that product stands in for one in its rates, which would be about the same without it.", "Other bonds changed too, or an inhibitor was pushed up, and the energies include that."]}}}, "SiO₂": "The cell holds one molecule, so this is the clean surface."}, "comparison": {"about": "These are calculated steps on ideal slabs, and no forecast of whether or where a film grows, even where the methods agree. A rule that we built on such steps called 22 of 50 published cases of selective deposition rightly (44%), where always saying “no selectivity” gets 25. What follows comes from the same states as the rates above. The precursor's uptake is how often an empty site gains it for at least a second. Where the bound molecule stays that long, every collision is assumed to count, less any that a calculated saddle before that state turns back. Otherwise it's the collisions times the chance of its likeliest reaction that leaves its central atom there. It has a range where a product can fall back or carry that atom off, or where the whole molecule, if it ignored its neighbours, would fill most sites but leaves within a second, as the further step that uses that state up takes a second or no time. Where r²SCAN+rVV10 has a by-product leave within that second, its calculated exit is the further step, and gives no range. By our own criterion the inhibitor stays where a lone molecule takes the layer's form within 100 s at 100 Pa, and then can't return to the gas within a second. A form that loses an H to a metal, or an acidic one to a bare metallic nitride's N or a metal's adsorbed O (whose hop to the metal is assumed), stays instead unless it's over 0.2 eV uphill in free energy, with that H adsorbed or gone as H₂ at 0.1 Pa, and always where we lack the H's energy. The layer is then taken to be complete, unless heat removes one of its molecules, or takes one over the top of a scission on a metal (other than a β hydrogen's), within a second, which may only thin it, and the precursor then has no rate. Nor has it where a form that wouldn't last crosses such a top, or loses one of two fragments other than H, sooner than it returns to the gas. Otherwise, where no form stays the surface is taken to be clean, though a few molecules may still break there, and where only another form does, whose layer wasn't calculated, the precursor has no rate. A layer is full by our own cut-off on what a further molecule gains, and a missing molecule's site is as it was before the inhibitor came. Further bonds, cross-links and reactions of a molecule's leftover ligands are left out, and only a few sorts of loss were searched. A form that has given off a by-product is assumed not to return, though on a hydroxylated oxide it might, by taking a neighbouring OH's proton.", "the_inhibitor's_fate": {"TiN(100)": {"note": "These leave out its decomposition, which has no calculated rate.", "r²SCAN+rVV10": ["reacts too slowly to stay", "stays unless it decomposes", "stays unless it decomposes"], "rev-vdW-DF2": ["reacts too slowly to stay", "stays unless it decomposes", "stays unless it decomposes"], "optB88-vdW": ["reacts too slowly to stay", "stays unless it decomposes", "stays unless it decomposes"]}, "SiO₂": {"note": "These leave out its decomposition, which has no calculated rate.", "r²SCAN+rVV10": ["stays", "stays", "doesn't stay"], "rev-vdW-DF2": ["stays", "stays", "doesn't stay"], "optB88-vdW": ["stays", "stays", "stays"], "HSE06-D3(BJ)": ["stays", "stays", "doesn't stay"], "ωB97M-V": ["stays", "stays", "doesn't stay"]}}, "log10_of_the_precursor's_uptake_on_TiN(100)_over_that_on_SiO₂": {"without the inhibitor": {"r²SCAN+rVV10": ["11.3 to 23.4", "10.0 to 22.0", "9.1 to 21.1"], "rev-vdW-DF2": ["12.2 to 24.7", "10.7 to 23.1", "9.6 to 21.9"], "optB88-vdW": ["10.1 to 22.2", "9.0 to 21.1", "8.2 to 20.3"], "spread": [2.5, 2.0, 1.6]}}, "at_250_C": {"the inhibitor": "By r²SCAN+rVV10, on TiN(100) the inhibitor stays unless it decomposes, and on SiO₂ it stays. On TiN(100) no rate is given for the layer's loss by heat. On SiO₂ one more molecule would still lower the free energy, by about 0.2 eV, so a real layer may be denser, and may block better. On SiO₂ the layer that we call full hides only 25% of the face, not counting any groups of the face's own. On SiO₂ no rate is given for the layer's loss by heat or H₂.", "without the inhibitor": "By r²SCAN+rVV10, on TiN(100) the precursor binds by 8.8 eV and stays, and is assumed to be taken up at every collision, which is an upper limit, as any barrier on its way in is left out. On TiN(100) its bound state already has a bond far longer than in the gas, and so is partly reacted. On SiO₂ the precursor is taken up by reacting (O–H* + RuO₄ → O–RuO₃(OH)*), at under 10^-10 s⁻¹, or at about 10^-6 s⁻¹ if that product, which can fall back, is used up at once. Its calculated uptake is at least tenfold faster on TiN(100) by all 3 methods."}}, "run_times": {"about": "Measured hours of all the calculations that this pair draws on, most of which other records share. A card is a GPU.", "programs": ["dft", "dft", "PET-MAD-S 1.6.0", "dft-python", "simple-dftd3 1.7"], "r²SCAN+rVV10": {"core_hours": 1410.98}, "rev-vdW-DF2": {"core_hours": 127.99}, "optB88-vdW": {"core_hours": 178.8}, "HSE06-D3(BJ)": {"core_hours": 25.62, "card_hours": 0.04}, "ωB97M-V": {"core_hours": 6.76, "card_hours": 0.09}, "searches, and other runs": {"core_hours": 423.34, "card_hours": 0.17}}}